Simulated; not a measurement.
{"formula": "Ba2(Se2O5)(SeO3)", "space_group": "P-1", "property": "spin–orbit splittings at the band edges", "method": {"name": "r²SCAN with spin–orbit coupling", "program": "dft", "known_error": "In our tests on 11 semiconductors with no atom heavier than tellurium, r²SCAN's split-off energies were typically 5% under the measured ones (in Carrier and Wei, arXiv:cond-mat/0403409), while its gaps are usually too narrow, and its spin splittings have had only one test against measurement (Sakano et al., arXiv:1205.3005)."}, "notes": ["The bands, and so the gap, were made self-consistent with spin–orbit coupling, with no atom moved.", "The crystal has an inversion, which with time reversal keeps every level twofold, so no band's spins are split.", "Coordinates of k are in the reciprocal axes of the conventional cell.", "The remaining notes are on the crystal's structure and ground state.", "The gap in r²SCAN is typically 20 to 30% too narrow, by our tests."], "caution": "The crystal's structure or ground state is in some doubt; see the notes after the results.", "values": {"r²SCAN_gap_without_the_coupling_eV": 3.79, "r²SCAN_gap_with_the_coupling_eV": 3.78, "valence_top_at": "zone-boundary point k = (0.5, −0.5, 0)", "conduction_bottom_at": "near k = (−0.13, 0.29, 0.17)", "valence_spin_splitting_meV": 0, "valence_spin_splitting_coefficient_α_eV_Å": 0, "conduction_spin_splitting_meV": 0, "conduction_spin_splitting_coefficient_α_eV_Å": 0}, "structure": {"cell": {"a": 5.929, "b": 9.004, "c": 9.811, "alpha": 94.48, "beta": 95.78, "gamma": 105.14}, "sites": [["Ba", "2i", 0.1732, 0.3079, 0.0262], ["Ba", "2i", 0.2625, 0.543, 0.6465], ["Se", "2i", 0.1415, 0.1563, 0.3981], ["Se", "2i", 0.3395, 0.945, 0.836], ["Se", "2i", 0.3536, 0.6794, 0.2446], ["O", "2i", -0.1061, 0.0204, 0.2919], ["O", "2i", 0.0192, 0.2875, 0.4653], ["O", "2i", 0.0724, 0.5791, 0.1798], ["O", "2i", 0.2368, 0.7575, 0.855], ["O", "2i", 0.2681, 0.0347, 0.9728], ["O", "2i", 0.3027, 0.2431, 0.2818], ["O", "2i", 0.4001, 0.6173, 0.4001], ["O", "2i", 0.509, 0.5823, 0.1491]], "relaxed_in": "r²SCAN", "starting_structure": "a guess, made by putting other elements into another crystal's structure, and relaxing or resizing it with learned potentials"}, "ground_state": {"method": "r²SCAN", "program": "dft", "energy_above_hull_meV_per_atom": 31, "magnetic_order": "none"}, "notes_on_the_results": {"notes": ["Without the coupling, neither edge is a threefold level that lies clear of the other bands, so no split-off energy is given.", "The remaining notes are on the crystal's structure and ground state.", "The crystal's relaxation moved far from the starting structure."]}, "run_times": {"this_property": ["r²SCAN+SOC single point with band energies (26 atoms, 24 k-points, with a search for the band edges over many further k-points): 45 s on 16 vCPUs (AMD EPYC)."]}}